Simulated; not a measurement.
{"formula": "YBiSe3", "space_group": "R3m", "property": "electronic permittivity and Born charges", "method": {"name": "HSE06 perturbation theory, with the ions held, on the structure from r²SCAN+rVV10", "program": "dft", "known_error": "In our tests of HSE06 on 19 crystals without moments, the electronic permittivity was typically 2% from the measured one, and at worst 35% too low."}, "notes": ["Those differ slightly, which adds to the error of any difference between the runs, and can by itself fail a check.", "The indices and the reflectance, at normal incidence, hold well below the gap and above the vibrations, and the polarisability is by Clausius and Mossotti's relation. A single permittivity is a mean over directions, and the single index and the reflectance follow from the mean electronic permittivity. The principal indices are listed lowest first, and the birefringence is their spread.", "Tensors have x along a and y in the plane of a and b, and a Born tensor is that of the atom at its site's listed position, with a row for each direction of the field. An element's sites are numbered in the structure's order.", "The structure's stability wasn't tested in HSE06.", "The remaining notes are on the crystal's structure and ground state.", "Without spin–orbit coupling, the gap in r²SCAN+rVV10 of a compound of Pb, Bi or Po can be far wider than the real one, as it is in PbTe and Bi₂Te₃.", "With spin–orbit coupling a gap in r²SCAN+rVV10 is usually too narrow, so it needn't be nearer the real one than the gap without."], "caution": "Some of these results are doubtful; see the notes after them.", "values": {"electronic_permittivity": 9.25, "refractive_index": 3.04, "principal_refractive_indices": [2.662, 3.213, 3.213], "birefringence": 0.55, "reflectance_below_the_gap": 0.255, "electronic_polarisability_Å3_per_formula_unit": 25.0, "electronic_permittivity_tensor": [[10.3, 0, 0], [0, 10.3, 0], [0, 0, 7.09]], "born_charges_e": [{"site": "Y", "mean": 3.64, "tensor": [[4.2, 0, 0], [0, 4.2, 0], [0, 0, 2.52]]}, {"site": "Bi", "mean": 4.38, "tensor": [[5.64, 0, 0], [0, 5.64, 0], [0, 0, 1.86]]}, {"site": "Se1", "mean": -2.59, "tensor": [[-2.88, 0, 0], [0, -2.88, 0], [0, 0, -2.02]]}, {"site": "Se2", "mean": -3.28, "tensor": [[-3.7, 0, 0], [0, -3.7, 0], [0, 0, -2.45]]}, {"site": "Se3", "mean": -2.15, "tensor": [[-3.27, 0, 0], [0, -3.27, 0], [0, 0, 0.09]]}]}, "structure": {"cell": {"a": 4.126, "c": 29.045}, "sites": [["Y", "3a", 0, 0, 0], ["Bi", "3a", 0, 0, 0.201], ["Se", "3a", 0, 0, 0.3815], ["Se", "3a", 0, 0, 0.6048], ["Se", "3a", 0, 0, 0.8151]], "relaxed_in": "r²SCAN+rVV10", "starting_structure": "a calculated one, made by putting other elements into a structure from the Materials Project or the Crystallography Open Database and relaxing it with the learned potential PET-OMat"}, "ground_state": {"method": "r²SCAN+rVV10", "program": "dft", "energy_above_hull_meV_per_atom": 36, "magnetic_order": "none"}, "notes_on_the_results": {"notes": ["The field's first k-mesh was too coarse, so HSE06's response is from a finer one.", "Where the gap without exact exchange is narrow or closed, as it is here, HSE06's electronic permittivity can be far off. In our test on PbS, as HSE06 relaxed it, it was 24% too low.", "Spin–orbit coupling more than halves the gap in r²SCAN+rVV10, so these values, which leave it out, may be far off."]}, "run_times": {"this_property": ["HSE06 single point (5 atoms, 64 k-points): 18 s on 16 vCPUs (Intel Xeon).", "HSE06 DFPT permittivity and Born charges with their ground state (5 atoms, 64 k-points): 5.4 min on 16 vCPUs (AMD EPYC).", "r²SCAN DFPT permittivity and Born charges with their ground state (5 atoms, 64 k-points): 3.2 min on 4 vCPUs (Intel Xeon).", "r²SCAN DFPT permittivity and Born charges with their ground state (5 atoms, 200 k-points, further k-points of its own for the field's response): 26 s on 4 vCPUs (AMD EPYC).", "HSE06 DFPT permittivity and Born charges with their ground state (5 atoms, 392 k-points, further k-points of its own for the field's response): 2.7 min on 32 vCPUs (Intel Xeon).", "Together these used 3.2 vCPU-hours."]}}